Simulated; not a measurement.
{"formula": "MnZrSe3", "space_group": "P2_1/m", "property": "refractive index and optical absorption", "method": {"name": "r²SCAN+rVV10 by independent particles, moved to HSE06's gap, without excitons, local fields, phonons or spin–orbit coupling", "program": "dft", "known_error": "We have no test on magnets, and in our tests on 54 other crystals with direct gaps over 1.2 eV, it missed the refractive index measured below the gap by 3% on average."}, "notes": ["HSE06 can hold up moments and open a false gap in a compound that is really a metal, as many with one d electron or a mixed valence are.", "The onsets share the error of HSE06's gap. In our tests on eight chalcogenides of divalent manganese, HSE06 missed the measured gap by 0.3 eV on average, and was about 1 eV too narrow in the one oxide.", "Coordinates of k are in the reciprocal axes of the conventional cell.", "The remaining notes are on the crystal's structure and ground state.", "A non-collinear magnetic order, of which none was calculated, may be lower.", "Without a U, the gap in r²SCAN+rVV10 of a compound with moments on an open d shell can be several times too narrow.", "r²SCAN+rVV10 can choose the wrong magnetic order, or give one to a crystal that really has none."], "caution": "Some of these results are doubtful; see the notes after them.", "structure": {"cell": {"a": 6.672, "b": 3.812, "c": 9.355, "beta": 101.24}, "sites": [["Mn", "2e", 0.2052, 0.25, 0.4767], ["Zr", "2e", 0.358, 0.25, 0.8348], ["Se", "2e", -0.0184, 0.25, 0.6782], ["Se", "2e", 0.5347, 0.25, 0.3462], ["Se", "2e", 0.7429, 0.25, -0.007]], "relaxed_in": "r²SCAN+rVV10", "starting_structure": "a calculated one from the Alexandria database"}, "values": {"refractive_index_at_long_wavelengths": 3.4, "electronic_permittivity": 11.5, "refractive_index_at_589_nm": 4.14, "refractive_index_at_589_nm_by_polarisation": {"at 34° from a": 3.22, "along b": 4.42, "at 45° from c": 4.64}, "birefringence_at_long_wavelengths": 0.37, "birefringence_at_589_nm": 1.419, "abbe_number": null, "onset_of_direct_absorption_at_1_per_μm_eV": 0.95, "onset_above_band_gap_eV": 0.1, "onset_of_direct_absorption_at_10_per_μm_eV": 1.71, "direct_absorption_at_589_nm_per_μm": 27, "efficiency_of_an_ideal_solar_cell_0.5_μm_thick_by_direct_absorption_percent": 26.2}, "ground_state": {"method": "r²SCAN+rVV10", "program": "dft", "energy_above_hull_meV_per_atom": 39, "magnetic_order": "antiferromagnetic"}, "notes_on_the_results": {"notes": ["Every transition is moved up by 0.51 eV, which makes the least direct gap 0.93 eV, as in HSE06. The band gap in HSE06 is 0.85 eV, and without phonons nothing is absorbed between the two.", "The transition across r²SCAN+rVV10's least direct gap, at the zone-boundary point k = (0, 0, 0.5), is weak: its Kane energy 2|p|²/m is 0.24 eV, as a mean over polarisations. The first transition at that point whose mean Kane energy is 1 eV or more lies 1.18 eV higher.", "Some polarisation reaches 1 per μm at 0.93 eV, and at 1.30 eV all of them do, a spread of 0.37 eV. The first polarisation lies at 33° from c and the last at 34° from a, 80° apart.", "Up to 8 eV, the mean ε₂, smoothed by 0.1 eV, has peaks of 13 at 2.3 eV, 10 at 3.2 eV and 9.0 at 5.4 eV.", "Light of 589 nm lies above the direct gap, so the index there is the real part of a complex one, which we haven't tested and which can change fast with the wavelength. The mean index doesn't rise from 656 nm to 486, where it is 3.94 and 3.03, so it has no Abbe number.", "Sunlight (AM1.5G) offers 52.3 mA/cm² above the band gap of 0.85 eV, of which a film 500 nm thick on a mirror, with no reflection at its front, absorbs 50.3 by direct transitions. With only the radiative loss of a perfect absorber with that gap, a film's efficiency would be 26.2%. That is as uncertain as the absorption near the edge.", "The shift exceeds the gap that it corrects, so the strength of the absorption near the edge is uncertain. Where that absorption is strong, the index is uncertain too, even at long wavelengths. In a magnet one shift for all transitions is crude, and those within an ion's own shell, which colour many such crystals, are missing.", "The remaining notes are on the crystal's structure and ground state.", "The crystal's relaxation moved far from the starting structure."]}, "run_times": {"this_property": ["HSE06 single point with band energies, 2 runs (10 atoms, 30 k-points, bands at 9 k-points, spin-polarised): 56 to 61 s each on 16 vCPUs (AMD EPYC).", "PBEsol+U single point, 2 runs (10 atoms, 12 k-points, spin-polarised): 11 s each on 4 vCPUs (AMD EPYC).", "PBEsol+U search for the lowest filling of the orbitals (10 atoms, 12 k-points, spin-polarised, light settings): 11 s on 4 vCPUs (AMD EPYC).", "r²SCAN+rVV10 single point with independent-particle optics (10 atoms, 180 k-points, 90-point k-mesh for the optics, 139 bands, k·p interpolation between the k-points, spin-polarised): 62 s on 16 vCPUs (AMD EPYC).", "r²SCAN+rVV10 single point with independent-particle optics (10 atoms, 180 k-points, 1 k-point for the optics, 33 empty bands, spin-polarised): 80 s on 16 vCPUs (AMD EPYC).", "Together these used 71 vCPU-minutes."]}}